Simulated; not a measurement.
{"formula": "Cu3Te4", "space_group": "C2/m", "property": "electric field gradients and quadrupole couplings", "method": {"name": "r²SCAN", "program": "dft", "known_error": "In our tests on 74 crystals, 83 quadrupole couplings of various elements lay typically 10% from the measured ones, and within 25% four times in five, though small ones can be far off."}, "notes": ["Spin–orbit coupling is left out, which can move the gradients at and beside Te. In our tests it moved some heavy elements' by next to nothing, and Bi's in Bi₂Se₃ by over half."], "caution": "Some of these results are doubtful; see the notes after them.", "values": {"sites": null}, "structure": {"cell": {"a": 12.642, "b": 4.131, "c": 7.121, "beta": 123.57}, "sites": [["Cu", "2a", 0, 0, 0], ["Cu", "4i", 0.2516, 0, 0.2601], ["Te", "4i", 0.1195, 0, 0.4665], ["Te", "4i", 0.3772, 0, 0.0474]], "relaxed_in": "r²SCAN", "starting_structure": "a calculated one from the Open Quantum Materials Database"}, "ground_state": {"method": "r²SCAN", "program": "dft", "energy_above_hull_meV_per_atom": 100, "magnetic_order": "none"}, "notes_on_the_results": {"notes": ["The gradients are for atoms at rest. Vzz is the tensor's principal value of largest size, in 10²¹ V/m², and η its asymmetry. C_Q is the size of eQVzz/h, for ⁶³Cu, which has spin 3/2 and Q = −220 mb (Stone, IAEA, INDC(NDS)-0833, 2021). A site's number counts its element's sites in the structure's order. None is given as a value, since a gradient at Cu didn't settle.", "The gradient at Cu1 didn't settle, since its Vzz of about −0.25 changes by 0.13 on a coarser mesh of k-points.", "At Cu2, Vzz = +0.59 towards a neighbouring Te and η = 0.25, so ⁶³Cu has C_Q = 3.16 MHz and its NQR line at 1.60 MHz. A coarser mesh of k-points changes it by 18%.", "By Löwdin's projections, Cu2's d orbitals hold 9.71 electrons, and dxy + dx²−y² − (dxz + dyz)/2 − dz² is 0.00, with z along the axis of Vzz. These counts move charge from anions to cations, so they compare only between sites with like neighbours, and to about 0.03 electron. A positive imbalance makes Vzz more positive, but uneven p orbitals, which aren't counted, often outweigh it.", "Vzz at other sites: Te1 −19.8, Te2 −12.4.", "At another element's site that isn't called unsure, a coarser mesh of k-points may change the gradient by up to a quarter, or by 0.04 × 10²¹ V/m² where it is small.", "The remaining notes are on the crystal's structure and ground state.", "Another structure of this formula, one from Alexandria in space group C2/m too but with its atoms arranged differently, lies 45 meV per atom below the crystal."]}, "run_times": {"this_property": ["r²SCAN single point with electric field gradients, 2 runs (7 atoms): 16 s (1,323 k-points) and 36 s (2,560 k-points) on 16 vCPUs (Intel Xeon).", "r²SCAN single point (7 atoms, 576 k-points): 14 s on 16 vCPUs (Intel Xeon).", "Together these used 18 vCPU-minutes."]}}